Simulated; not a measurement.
{"formula": "Fe5B2P", "space_group": "I4/mcm", "property": "optical response and colour of a metal", "method": {"name": "r²SCAN", "program": "dft", "known_error": "In our tests on 21 metals, its reflectance near 633 nm missed the measured one by 4 percentage points in the median, but by 19 to 28 in copper, TiN and AuAl₂, and in an earlier test by 38 in VN."}, "notes": ["The spectrum is that of independent particles, without local fields or spin–orbit coupling. The free electrons' damping isn't calculated, but taken as 0.1 eV. The transitions between bands are smeared by 0.1 eV, and their lifetimes, which would smooth peaks and dips, are left out.", "A reflectance is a flat surface's at normal incidence, and the colour is that of its mirror reflection in daylight. They and ε are means over polarisations. The film is free-standing and has that mean ε, and the sunlight is AM1.5G. The sphere is far smaller than the wavelength, and a value for a range is a mean over photon energy.", "These are the figures of the magnetic order that is given, and can change much with that order. The plasma energy and colour can be far off if the moments are false.", "The lowest plasmon is taken as the first energy at which ε₁ rises through zero with an ε₂ under 2, or under 5 if that zero is sharp. The strongest peak of energy loss can lie far higher. Over 8 eV ε₁ often grazes zero, so the plasmon can be many eV wide, and another zero could have counted. Its energy hasn't been tested against measurement.", "The remaining notes are on the crystal's structure and ground state.", "r²SCAN can give a metal moments that are too large, or that the real one lacks, and can choose the wrong order."], "structure": {"cell": {"a": 5.491, "c": 10.279}, "sites": [["Fe", "4c", 0, 0, 0], ["Fe", "16l", 0.1705, 0.6705, 0.1389], ["B", "8h", 0.3837, 0.8837, 0], ["P", "4a", 0, 0, 0.25]], "relaxed_in": "r²SCAN", "starting_structure": "a measured one from the Crystallography Open Database"}, "values": {"unscreened_plasma_energy_of_free_electrons_eV": 3.66, "least_unscreened_plasma_energy_over_polarisations_eV": 3.39, "polarisation_of_plasmon_and_onset": "across c", "lowest_plasmon_eV": 23.51, "interband_onset_eV": null, "reflectance_percent": {"450 nm": 47, "550 nm": 49, "633 nm": 54, "650 nm": 54}, "permittivity_at_633_nm": {"ε1": -1.8, "ε2": 18}, "interband_ε2": {"0.5 eV": 79, "0.75 eV": 54, "1 eV": 41, "1.25 eV": 27, "1.5 eV": 23, "2 eV": 17, "3 eV": 12, "5 eV": 8.8}, "plasmonic_quality_−ε1/ε2_at_633_nm": 0.1, "colour_CIELAB": {"L*": 76, "a*": 2, "b*": 3, "C*": 3}, "sunlight_absorbed_by_an_opaque_piece_percent": 42, "daylight_through_a_10_nm_film_percent": 28, "width_of_hyperbolic_range_eV": 0.0, "absorption_of_a_small_sphere_in_water_um2_per_um3": {"400 to 700 nm": 17, "700 to 1350 nm": 5.5}, "mean_interband_ε2_from_800_to_2500_nm": 41}, "ground_state": {"method": "r²SCAN", "program": "dft", "energy_above_hull_meV_per_atom": 0, "magnetic_order": "ferromagnetic"}, "notes_on_the_results": {"notes": ["The free electrons' plasma energy is 3.66 eV (3.8 across c and 3.4 along c). The plasmon is given for light polarised across c, where the crystal conducts best. That polarisation's ε₁ first rises through zero at 2.22 eV, but with an ε₂ of 15 that is too damped to count as a plasmon. The lowest zero that is sharp, or has little loss, is the plasmon at 23.51 eV.", "For light polarised across c, the ε₂ of the transitions between bands is already over 1 at 0.3 eV, the lowest energy that is looked at, so no onset is given. A clear window, in which it stays under 1 just above the plasmon, is looked for only where the plasmon lies under 5 eV.", "The absorption of a small sphere of it in water has no strong, clear peak between 0.5 and 5 eV, but rises to 48 μm² per μm³ by 5 eV. The sphere's plasmon needs ε₁ near −3.5 and a small ε₂.", "From 2.47 eV to 3.60 eV, ε₁ is negative for one polarisation and positive for another, and that is the widest of several such stretches. But to count as hyperbolic it has to be larger in size than ε₂ in both, and no such range is 0.05 eV wide. Within that stretch it comes nearest at 2.95 eV, where ε is 1.2 + 12i across c and −1.3 + 12i along c."]}, "run_times": {"this_property": ["r²SCAN single point with independent-particle optics (16 atoms, 600 k-points, 104 empty bands, spin-polarised): 15 min on 16 vCPUs (AMD EPYC)."]}}